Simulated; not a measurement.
{"formula": "BaNi2S4", "space_group": "P2_1/m", "property": "refractive index and optical absorption", "method": {"name": "r²SCAN by independent particles, moved to HSE06's gap, without excitons, local fields, phonons or spin–orbit coupling", "program": "dft"}, "notes": ["The onsets share the error of HSE06's gap. In our tests on eight compounds of Cr, Fe, Co or Ni without moments, HSE06's gap was always wider than the measured one, by 0.5 to 2.3 eV, about as much as it lay above plain r²SCAN's.", "Coordinates of k are in the reciprocal axes of the conventional cell."], "caution": "Some of these results are doubtful; see the notes after them.", "structure": {"cell": {"a": 6.495, "b": 6.515, "c": 7.145, "beta": 109.43}, "sites": [["Ba", "2e", 0.2825, 0.25, 0.4927], ["Ni", "2a", 0, 0, 0], ["Ni", "2e", 0.5125, 0.25, 0.0079], ["S", "2e", 0.0254, 0.25, 0.8004], ["S", "2e", 0.7909, 0.25, 0.5134], ["S", "4f", 0.3595, 0.0034, 0.1237]], "relaxed_in": "r²SCAN", "starting_structure": "a guess, made by putting other elements into another crystal's structure, and relaxing or resizing it with learned potentials"}, "values": {"refractive_index_at_long_wavelengths": 2.85, "electronic_permittivity": 8.1, "refractive_index_at_589_nm": 3.46, "refractive_index_at_589_nm_by_polarisation": {"perpendicular to the ab plane": 3.11, "along b": 3.32, "along a": 3.91}, "birefringence_at_long_wavelengths": 0.312, "birefringence_at_589_nm": 0.797, "abbe_number": null, "onset_of_direct_absorption_at_1_per_μm_eV": 2.16, "onset_above_band_gap_eV": 0.19, "onset_of_direct_absorption_at_10_per_μm_eV": 2.32, "direct_absorption_at_589_nm_per_μm": 0, "efficiency_of_an_ideal_solar_cell_0.5_μm_thick_by_direct_absorption_percent": 17.3}, "ground_state": {"method": "r²SCAN", "program": "dft", "energy_above_hull_meV_per_atom": 33, "magnetic_order": "none"}, "notes_on_the_results": {"notes": ["The shift to HSE06's gap, of 1.30 eV, is probably set by d or f levels. It would then be false for the other transitions, and this spectrum far from the real one.", "Every transition is moved up by 1.30 eV, which makes the least direct gap 2.16 eV, as in HSE06. The band gap in HSE06 is 1.97 eV, and without phonons nothing is absorbed between the two.", "The transition across r²SCAN's least direct gap, at a point near k = (0.43, 0, −0.29), is weak: its Kane energy 2|p|²/m is 0.20 eV, as a mean over polarisations. The first transition at that point whose mean Kane energy is 1 eV or more lies 1.16 eV higher.", "Some polarisation reaches 1 per μm at 2.16 eV, and at 2.28 eV all of them do, a spread of 0.12 eV. The first polarisation lies at 35° from a and the last along b, 90° apart.", "Up to 9 eV, the mean ε₂, smoothed, has peaks of 11 at 3.2 eV and 6.8 at 7.5 eV.", "The mean index rises by 0.4209 from 656 to 486 nm, for an Abbe number of 5.9, which doesn't count, since the crystal absorbs at or near those wavelengths.", "Sunlight (AM1.5G) offers 15.2 mA/cm² above the band gap of 1.97 eV, of which a film 500 nm thick on a mirror, with no reflection at its front, absorbs 11.3 by direct transitions. With only the radiative loss of a perfect absorber with that gap, a film's efficiency would be 17.3%. That is as uncertain as the absorption near the edge.", "The shift exceeds the gap that it corrects, so the strength of the absorption near the edge is uncertain.", "The remaining notes are on the crystal's structure and ground state.", "At its size, the gap in r²SCAN is typically 20 to 40% too narrow, by our tests, and can be under half the real one."], "on_the_method": {"known_error": "In our test on pyrite, in which so large a shift was set by d levels, this method put the edge of absorption over 1 eV too high."}}, "run_times": {"this_property": ["HSE06 single point with band energies (14 atoms, 48 k-points, bands at 6 k-points): 41 s on 16 vCPUs (AMD EPYC).", "r²SCAN single point with independent-particle optics, 2 runs (14 atoms, 120 k-points): 45 s (1 k-point for the optics, 51 empty bands) and 19 min (85 empty bands) on 4 vCPUs (AMD EPYC).", "Together these used 90 vCPU-minutes."]}}